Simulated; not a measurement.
{"formula": "Y2CBr2", "space_group": "P-3m1", "property": "orbital make-up of the electronic states", "method": {"name": "r²SCAN+rVV10, with Löwdin's projections of the states", "program": "our DFT code", "known_error": "In our tests on 61 crystals, our DFT code and VASP agreed within 0.05 eV on a centre and 1 point on a share nine times in ten, but another choice of orbitals often changes a share by 10 to 60% of itself, and typically moves a centre by 0.1 eV, or by 0.3 for an early metal's d and 0.7 for a metal's p."}, "notes": ["Our DFT code projects the states on free atoms' orbitals, made orthogonal by Löwdin's method, and our own script averages over energy, so counts and shares are approximate.", "A shell's centre is the mean energy of the middle 80% of its filled states, over all its element's atoms, and its marks are the means around their 10% and 90% points. Its count includes its share of the bonds, so a formally empty shell has one too.", "Energies are from the valence-band top, and states are counted down to −17 eV. A shell may have gaps between its marks, so its centre is a mean and needn't be a level. Weight in a distant band can pull a mark far out, and the centre too.", "The shares of the highest filled and the lowest empty state are means over any states that are degenerate with them. Those within 0.3 eV can differ, since a flatter band nearby can outweigh that state.", "The rest of the states lies in shells that aren't named, such as most elements' outer s, or in no orbital, as between the atoms. Most metals' empty p shells aren't projected on, so their neighbours' counts and shares take in part of that weight.", "The d shell of Y is wide enough to take in part of the neighbours' states, so its weight in the filled states can be too high.", "These states are calculated without spin–orbit coupling, which would split Br 4p.", "The remaining notes are on the crystal's structure and ground state.", "The gap in r²SCAN+rVV10 is typically 20 to 30% too narrow, by our tests."], "structure": {"cell": {"a": 3.75, "c": 9.727}, "sites": [["Y", "2d", "1/3", "2/3", 0.1369], ["C", "1a", 0, 0, 0], ["Br", "2d", "1/3", "2/3", 0.6658]], "relaxed_in": "r²SCAN+rVV10", "starting_structure": "a calculated one, made by putting other elements into a structure from the Materials Project or the Crystallography Open Database and relaxing it with the learned potential PET-OMat"}, "values": {"filled_shells": {"Y 4d": {"electrons_per_atom": 1.8, "centre_eV": null, "lower_mark_eV": null, "upper_mark_eV": -0.2}, "C 2p": {"electrons_per_atom": 3.5, "centre_eV": -0.55, "lower_mark_eV": -1.4, "upper_mark_eV": -0.1}, "Br 4p": {"electrons_per_atom": 5.3, "centre_eV": -3.19, "lower_mark_eV": -4.2, "upper_mark_eV": -2.0}}, "shares_within_0.3_eV_of_the_valence_band_top_percent": {"C 2p": 59, "Y 4d": 32, "Br 4p": 6, "the rest": 3}, "shares_within_0.3_eV_of_the_conduction_band_bottom_percent": {"Y 4d": 92, "Br 4p": 4, "C 2p": 2, "the rest": 2}, "shares_of_the_highest_filled_state_percent": {"C 2p": 53, "Y 4d": 27, "Br 4p": 19, "the rest": 1}, "shares_of_the_lowest_empty_state_percent": {"Y 4d": 95, "Br 4p": 3, "the rest": 2}}, "ground_state": {"method": "r²SCAN+rVV10", "program": "our DFT code", "energy_above_hull_meV_per_atom": 0, "magnetic_order": "none"}, "notes_on_the_results": {"notes": ["Part of Y 4d lies far down, among the s bands, which pull its lower mark down to −9.5 eV, and can pull its centre too, which comes out at −2.34 eV, so neither is given as a value."]}, "run_times": {"this_property": ["Our DFT code, r²SCAN+rVV10 single point with density of states (5 atoms, 192 k-points, 1,734-point k-mesh for the density of states): 5 s on 16 vCPUs (Intel Xeon)."]}}